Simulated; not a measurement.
{"formula": "NH4CrF4", "space_group": "P4_2/mbc", "property": "magnetic ground state among collinear orders", "method": {"name": "r²SCAN+U+rVV10 (U = 1 eV on Cr)", "program": "dft", "known_error": "On oxides and halides with a U in our tests, it told rightly whether a magnet has a net moment or is an antiferromagnet in 158 of 184, missed measured ordered moments by 0.3 μB on average, and gave an order to 10 of 11 that really have none. Its competing phases and elements may have used any of our builds. Put on one zero, their energies agreed within 0.13 meV per atom in nine of ten, but about one magnetic run in fifty ended in another state."}, "notes": ["The moments are spins alone, and a site's is that within a sphere whose radius is about 0.4 of its atom's shortest bond.", "In our tests on five chlorides and bromides, the gap in r²SCAN with a U was up to 1.5 eV too narrow. We have tested no fluoride, whose gap may be several eV too narrow."], "caution": "Some of these results are doubtful; see the notes after them.", "structure": {"cell": {"a": 5.187, "c": 12.849}, "sites": [["N", "4b", 0, 0, 0.25], ["H", "16i", 0.0017, 0.1634, 0.2045], ["Cr", "4c", 0, 0.5, 0], ["F", "8f", 0, 0.5, 0.1468], ["F", "8h", 0.1788, 0.179, 0]], "relaxed_in": "r²SCAN+U+rVV10 (U = 1 eV on Cr)", "starting_structure": "a guess, made by putting other elements into another crystal's structure, and relaxing or resizing it with learned potentials"}, "values": {"magnetic_order": "antiferromagnetic", "kind_of_order_is_decided_in_this_method": true, "net_moment_μB_per_formula_unit": 0.0, "site_moments_μB": {"Cr": [2.37, -2.37]}, "list_of_orders": [{"order": "the ground state's order (spins opposed in all of the Cr–Cr pairs at 3.67 Å, none at 5.19 Å and all at 6.42 Å)", "energy_meV_per_magnetic_atom": -9.0}, {"order": "spins opposed in all of the Cr–Cr pairs at 3.67 Å, none at 5.19 Å and half at 6.42 Å", "energy_meV_per_magnetic_atom": -9.0}, {"order": "spins opposed in all of the Cr–Cr pairs at 3.67 Å, none at 5.19 Å and none at 6.42 Å", "energy_meV_per_magnetic_atom": -8.9}, {"order": "spins opposed in half of the Cr–Cr pairs at 3.67 Å, none at 5.19 Å and half at 6.42 Å", "energy_meV_per_magnetic_atom": -4.5}, {"order": "parallel spins", "energy_meV_per_magnetic_atom": 0}]}, "ground_state": {"method": "r²SCAN+U+rVV10", "program": "dft", "energy_above_hull_meV_per_atom": 0}, "notes_on_the_results": {"notes": ["By their coarse meshes of k-points, the list's energies can be several meV off.", "Spins are opposed in all of the Cr–Cr pairs at 3.67 Å and in none at 5.19 Å. The spins form alternating (101) layers, 2.4 Å apart. The pairs that F bridges at over 140° are Cr–F–Cr at 3.67 Å (148°), all opposed.", "This is the lowest state found from 11 collinear starts. The list's distances and energies, per Cr, are from rougher runs with fewer k-points, on the structure relaxed from parallel spins. With the two compared states relaxed and with the full k-points, this state lies 9.6 meV per Cr below parallel spins. The list leaves out further states, from −4.5 up."]}}